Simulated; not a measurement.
{"formula": "C18H12F4", "space_group": "P-1", "property": "orbital make-up of the electronic states", "method": {"name": "r²SCAN+rVV10, with Löwdin's projections of the states", "program": "our DFT code", "known_error": "In our tests on 61 crystals, our DFT code and VASP agreed within 0.05 eV on a centre and 1 point on a share nine times in ten, but another choice of orbitals often changes a share by 10 to 60% of itself, and typically moves a centre by 0.1 eV, or by 0.3 for an early metal's d and 0.7 for a metal's p."}, "notes": ["Our DFT code projects the states on free atoms' orbitals, made orthogonal by Löwdin's method, and our own script averages over energy, so counts and shares are approximate.", "A shell's centre is the mean energy of the middle 80% of its filled states, over all its element's atoms, and its marks are the means around their 10% and 90% points. Its count includes its share of the bonds, so a formally empty shell has one too.", "Energies are from the valence-band top, and states are counted down to −12 eV. A shell may have gaps between its marks, so its centre is a mean and needn't be a level. Weight in a distant band can pull a mark far out, and the centre too.", "The shares of the highest filled and the lowest empty state are means over any states that are degenerate with them. Those within 0.3 eV can differ, since a flatter band nearby can outweigh that state.", "The rest of the states lies in shells that aren't named, such as most elements' outer s, or in no orbital, as between the atoms."], "caution": "Some of these results are doubtful; see the notes after them.", "values": {"filled_shells": {"C 2p": {"electrons_per_atom": 2.7, "centre_eV": -5.74, "lower_mark_eV": -9.8, "upper_mark_eV": -1.8}, "H 1s": {"electrons_per_atom": 0.7, "centre_eV": -6.66, "lower_mark_eV": -10.2, "upper_mark_eV": -4.2}, "F 2p": {"electrons_per_atom": 5.1, "centre_eV": -7.02, "lower_mark_eV": -10.1, "upper_mark_eV": -4.3}}, "shares_within_0.3_eV_of_the_valence_band_top_percent": {"C 2p": 95, "F 2p": 4, "the rest": 1}, "shares_within_0.3_eV_of_the_conduction_band_bottom_percent": {"C 2p": 95, "F 2p": 3, "the rest": 3}, "shares_of_the_highest_filled_state_percent": {"C 2p": 97, "F 2p": 2, "the rest": 1}, "shares_of_the_lowest_empty_state_percent": {"C 2p": 96, "F 2p": 2, "the rest": 2}}, "structure": {"cell": {"a": 6.857, "b": 6.826, "c": 7.645, "alpha": 82.14, "beta": 68.59, "gamma": 83.34}, "sites": [["C", "2i", 0.0111, 0.4618, 0.2257], ["C", "2i", 0.0275, 0.7717, 0.3442], ["C", "2i", 0.1071, 0.2822, 0.1395], ["C", "2i", 0.1241, 0.6004, 0.2626], ["C", "2i", 0.1876, 0.1931, 0.61], ["C", "2i", 0.205, 0.4904, 0.7257], ["C", "2i", 0.3088, 0.3219, 0.6431], ["C", "2i", 0.3085, 0.2102, 0.1077], ["C", "2i", 0.3995, 0.0374, 0.0145], ["H", "2i", 0.0083, 0.2006, 0.0962], ["H", "2i", 0.116, 0.8779, 0.371], ["H", "2i", 0.2927, 0.5737, 0.2239], ["H", "2i", 0.3022, 0.9614, 0.964], ["H", "2i", 0.4095, 0.2849, 0.1545], ["H", "2i", 0.476, 0.29, 0.6094], ["F", "2i", 0.2822, 0.025, 0.5334], ["F", "2i", 0.3207, 0.6153, 0.7629]], "relaxed_in": "r²SCAN+rVV10", "starting_structure": "a measured one from the Crystallography Open Database"}, "ground_state": {"method": "r²SCAN+rVV10", "program": "our DFT code", "energy_above_hull_meV_per_atom": 247, "magnetic_order": "none"}, "notes_on_the_results": {"notes": ["What a shell has below the lowest energy that is counted, as in the 2s bands of N, O and F, is left out, so its count can be short. That limit may run through a band here, so the marks and centres of H 1s and F 2p may depend on it.", "The remaining notes are on the crystal's structure and ground state.", "Its volume ends 7% smaller and its cell's b ends 8% shorter than in the measured structure from which it began. The calculation leaves out thermal and zero-point expansion.", "In our tests on crystals of molecules, so narrow a gap in r²SCAN+rVV10 was typically 25 to 40% narrower than HSE06's, which may itself be too narrow."]}, "run_times": {"this_property": ["Our DFT code, r²SCAN+rVV10 single point with density of states (34 atoms, 4×4×4 k-mesh, 648-point k-mesh for the density of states): 50 s on 16 vCPUs (AMD EPYC)."]}}